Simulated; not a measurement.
{"material": "amorphous SiO₂/largely crystalline HfO₂ with an oxide layer of 50% Po and 50% Zr", "family": "dipole layers between amorphous silica and largely crystalline hafnia", "design": {"dopant": "Zr", "codopant": "Po", "share": 50}, "added_cations_1e14_per_cm2": {"Po": 3.63, "Zr": 3.63}, "method": "Learned potentials made this structure. NEP89 quenched the two films, and PET-MAD relaxed them, and then, with every mass set to 25 u, melted the middle of the stack at 5000 K, held it at 3200 K for 4.5 ps, cooled it to 1400 K in 9 ps and then to 100 K, and relaxed it. r²SCAN at 500 eV (PAW, Γ point, dipole correction) then relaxed it for up to 12 steps, towards 0.12 eV/Å. Atoms tagged 0 stayed where the potentials put them, and those tagged 2 moved as one body. The undoped stacks' and crystalline oxides' values were calculated beforehand in the DFT code, with the same PAW files. A threshold shift is the vacuum step of a blank, which is the same stack with a layer of HfO₂, less this stack's.", "check_against_measurements": "This method missed its check: for six elements, differences between mean shifts were 0.32 V off, where 0.25 was allowed and predicting no change gives 0.44. That supports a large change's direction, and not its size. The other quantities are unchecked. No measured shift was compared for Po. No measured shift was compared for Zr.", "limits": "There is no silicon channel, gate metal or fixed charge, and the layer was put at the interface by hand. The potentials have no explicit long-range electrostatics. PET-MAD's energies favour large dipoles more than r²SCAN's do, so it probably exaggerates differences between layers. The slab's free faces can set its gap. The melt's height is fixed by an assumed volume for each oxide, which the added thickness mostly repeats.", "note": "This is one small glass. Its step scatters from glass to glass by 0.6 to 1.2 V, depending on the layer, so only the mean of many is a prediction. A state's shares are as the DFT code divides it among the atoms, and another division would give other shares.", "zero_of_the_shifts": "The blank only adds HfO₂ to HfO₂, which should shift nothing, yet its vacuum step lies 0.26 ± 0.05 V from that of the stack with no layer, for an unknown cause. So the zero of these shifts is unsure by about that much, and those from the blank were mostly more negative than the measured ones.", "threshold_shift_of_all_cells_V": {"mean": -0.656, "standard_error": 0.065, "cells": 125, "mean_from_the_stack_with_no_layer": -0.385}, "r2SCAN": {"vacuum_step_hafnia_less_silica_eV": -0.044, "slab_gap_eV": 2.541, "highest_filled_state_shares": {"O": 0.96, "Si": 0.0, "Hf": 0.04, "Zr": 0.0, "Po": 0.0}, "lowest_empty_state_shares": {"O": 0.46, "Si": 0.02, "Hf": 0.02, "Zr": 0.03, "Po": 0.47}, "threshold_shift_V": -1.955, "largest_force_left_eV_per_angstrom": 0.132, "dopants": {"Po": {"effective_coordination_number": 3.43, "oxygen_bond_angstrom": 2.067, "share_of_its_oxygens_on_Si": 0.15, "share_of_its_oxygens_on_Hf": 0.62}, "Zr": {"effective_coordination_number": 5.51, "oxygen_bond_angstrom": 2.102, "share_of_its_oxygens_on_Si": 0.12, "share_of_its_oxygens_on_Hf": 0.71}}, "Si_O_Si_bridges": 44, "oxygens_on_one_Si": 8, "O_O_bonds": 0}, "HSE06_on_that_structure": {"vacuum_step_hafnia_less_silica_eV": -0.049, "slab_gap_eV": 3.464}, "structure_from_the_learned_potentials": {"cell_angstrom": [10.5, 10.5, 29.0], "elements": "O O O O Si O O Si O O O Si O O Si O O Si O O O O O O O O O O Si O Si O Si O O Si O Si O O O O Si O Si O O Si O O Si Si Si O O Si O O O O O Si Si O Si Si O Si Si Si O O O O O O O O O O O Hf Hf O Hf Hf O O O O O O O O O O O O O Hf O Hf O Hf O O O Hf O O O O Hf O O O O O Hf O Hf O Hf Hf Hf Hf Hf Hf Hf Hf O O O Hf Hf O O Hf O O O Hf O Hf Zr O Po O Zr Po O O O O O Zr O O O O O O O O O Zr Po Po", "tags": "101111010100111100110011010010011000100010010101010101110000000101001001112111112221212111222121222222121211122211112212112111112122122222221112111111111111111111111111", "positions_angstrom": [[0.92, 1.771, 9.821], [8.316, 8.392, 5.29], [4.636, 9.064, 12.574], [0.747, 0.009, 11.794], [0.908, 1.564, 11.438], [7.635, 3.428, 12.226], [6.318, 6.711, 5.111], [3.943, 2.065, 11.373], [1.421, 1.264, 5.365], [4.284, 1.685, 9.827], [6.534, 1.057, 5.79], [5.37, 5.598, 5.803], [6.089, 10.316, 10.391], [4.344, 5.334, 9.593], [5.679, 10.133, 11.949], [9.674, 4.987, 12.47], [9.181, 1.003, 5.431], [1.27, 0.757, 8.662], [9.028, 9.583, 14.417], [10.165, 2.45, 11.99], [0.269, 9.429, 5.566], [5.67, 9.144, 5.598], [8.032, 6.959, 12.022], [3.063, 7.484, 8.686], [2.613, 5.385, 7.406], [4.608, 3.51, 11.655], [7.86, 4.992, 7.967], [8.038, 2.604, 7.148], [4.244, 5.1, 11.213], [3.978, 0.631, 5.566], [2.709, 4.539, 6.022], [9.288, 6.331, 9.745], [2.534, 8.688, 9.608], [3.137, 3.019, 6.319], [5.168, 0.045, 7.863], [8.206, 8.943, 8.19], [1.333, 9.673, 9.112], [0.126, 0.5, 5.949], [1.202, 4.577, 5.43], [2.591, 0.856, 7.735], [1.491, 8.612, 13.501], [9.595, 8.329, 7.611], [6.825, 8.054, 5.872], [2.721, 5.364, 11.627], [2.78, 1.459, 6.234], [3.766, 9.659, 9.871], [8.992, 4.563, 5.628], [8.889, 7.538, 10.736], [10.44, 6.802, 5.637], [7.656, 5.378, 14.208], [10.389, 5.257, 6.11], [0.965, 8.912, 11.997], [3.793, 6.082, 8.247], [10.11, 8.202, 11.54], [9.243, 3.819, 9.996], [8.732, 6.128, 13.25], [3.939, 5.173, 5.134], [8.042, 10.459, 7.625], [7.034, 8.044, 7.501], [0.086, 0.824, 7.561], [4.993, 6.322, 7.203], [9.786, 8.22, 5.996], [7.77, 4.099, 6.618], [8.203, 8.692, 9.797], [9.235, 4.966, 8.837], [4.848, 0.214, 9.4], [6.305, 4.276, 5.959], [5.329, 0.082, 6.24], [9.111, 3.661, 11.627], [7.97, 1.132, 6.513], [10.423, 5.112, 7.745], [2.091, 8.193, 11.072], [7.079, 9.984, 18.565], [0.631, 3.135, 16.587], [5.844, 7.182, 23.835], [9.864, 7.21, 20.175], [1.632, 5.575, 15.664], [4.646, 3.838, 20.255], [3.385, 3.457, 16.315], [5.262, 9.01, 15.161], [8.606, 1.93, 22.072], [1.886, 8.927, 23.461], [4.473, 0.178, 22.362], [4.822, 8.899, 17.904], [9.72, 3.68, 22.362], [5.773, 5.47, 19.684], [5.885, 5.425, 21.879], [0.277, 7.112, 17.916], [2.312, 1.953, 19.403], [4.607, 7.124, 20.157], [8.286, 7.176, 23.887], [3.034, 0.178, 23.886], [3.357, 5.429, 22.073], [9.364, 1.485, 19.182], [0.593, 7.18, 23.833], [3.503, 6.397, 14.279], [5.844, 3.678, 23.836], [0.636, 8.926, 21.876], [3.034, 3.678, 23.889], [1.886, 5.428, 23.461], [8.285, 0.177, 23.885], [7.138, 8.927, 23.462], [2.126, 3.544, 13.92], [1.886, 1.926, 23.461], [7.11, 7.465, 19.716], [0.634, 5.429, 21.875], [5.383, 5.688, 12.185], [6.492, 8.996, 16.765], [7.573, 5.195, 18.754], [3.357, 1.929, 22.072], [8.608, 8.927, 22.072], [8.606, 5.429, 22.071], [7.174, 5.129, 16.585], [1.504, 0.798, 17.012], [9.758, 6.933, 14.221], [6.115, 2.261, 18.63], [8.285, 3.68, 23.889], [5.884, 1.92, 21.879], [4.26, 1.923, 19.593], [0.634, 1.919, 21.877], [7.795, 1.322, 18.029], [2.635, 8.574, 15.991], [7.137, 1.926, 23.463], [5.695, 8.882, 19.768], [0.612, 2.146, 18.467], [8.661, 6.955, 18.546], [1.966, 2.081, 15.397], [6.12, 4.234, 13.392], [4.471, 3.679, 22.365], [0.527, 5.053, 17.293], [3.034, 7.178, 23.886], [5.885, 8.926, 21.879], [8.686, 8.489, 16.964], [9.723, 0.179, 22.36], [7.137, 5.428, 23.463], [3.357, 8.928, 22.072], [0.594, 3.68, 23.831], [4.472, 7.18, 22.362], [5.844, 0.179, 23.835], [0.593, 0.178, 23.833], [9.143, 5.636, 16.819], [5.378, 0.509, 14.43], [0.469, 1.219, 14.354], [9.723, 7.179, 22.36], [3.489, 8.405, 14.199], [4.616, 0.082, 20.265], [1.517, 7.266, 19.566], [4.745, 1.016, 12.298], [3.633, 5.43, 16.372], [10.234, 8.418, 15.604], [5.232, 4.786, 17.748], [6.47, 0.625, 16.151], [6.659, 7.033, 16.928], [9.207, 0.905, 16.581], [4.153, 1.237, 17.61], [5.336, 2.712, 16.676], [2.402, 2.04, 11.804], [5.63, 2.5, 14.451], [2.044, 9.086, 18.879], [0.301, 4.062, 18.972], [2.505, 5.83, 18.049], [6.813, 10.411, 13.051], [7.405, 3.102, 16.648], [5.489, 4.826, 15.314], [3.43, 0.624, 14.97], [2.998, 9.977, 17.357], [1.709, 5.428, 13.501], [8.999, 1.129, 14.627]]}, "structure_after_r2SCAN": {"cell_angstrom": [10.5, 10.5, 29.0], "elements": "O O O O Si O O Si O O O Si O O Si O O Si O O O O O O O O O O Si O Si O Si O O Si O Si O O O O Si O Si O O Si O O Si Si Si O O Si O O O O O Si Si O Si Si O Si Si Si O O O O O O O O O O O Hf Hf O Hf Hf O O O O O O O O O O O O O Hf O Hf O Hf O O O Hf O O O O Hf O O O O O Hf O Hf O Hf Hf Hf Hf Hf Hf Hf Hf O O O Hf Hf O O Hf O O O Hf O Hf Zr O Po O Zr Po O O O O O Zr O O O O O O O O O Zr Po Po", "tags": "101111010100111100110011010010011000100010010101010101110000000101001001112111112221212111222121222222121211122211112212112111112122122222221112111111111111111111111111", "positions_angstrom": [[0.98, 1.775, 9.828], [8.316, 8.392, 5.29], [4.765, 9.123, 12.483], [0.815, 0.06, 11.823], [0.994, 1.607, 11.454], [7.753, 3.509, 12.243], [6.318, 6.711, 5.111], [4.029, 2.138, 11.362], [1.421, 1.264, 5.365], [4.327, 1.739, 9.813], [6.534, 1.057, 5.79], [5.37, 5.598, 5.803], [6.141, 10.383, 10.348], [4.415, 5.321, 9.54], [5.793, 10.222, 11.92], [9.835, 5.05, 12.4], [9.181, 1.003, 5.431], [1.27, 0.757, 8.662], [9.516, 9.803, 14.495], [10.245, 2.496, 11.974], [0.269, 9.429, 5.566], [5.67, 9.144, 5.598], [8.125, 6.99, 11.992], [3.089, 7.492, 8.7], [2.613, 5.385, 7.406], [4.679, 3.586, 11.63], [7.86, 4.992, 7.967], [8.038, 2.604, 7.148], [4.367, 5.166, 11.166], [3.978, 0.631, 5.566], [2.709, 4.539, 6.022], [9.315, 6.349, 9.718], [2.565, 8.713, 9.607], [3.137, 3.019, 6.319], [5.168, 0.045, 7.863], [8.206, 8.943, 8.19], [1.341, 9.67, 9.103], [0.126, 0.5, 5.949], [1.202, 4.577, 5.43], [2.591, 0.856, 7.735], [1.597, 8.675, 13.494], [9.595, 8.329, 7.611], [6.825, 8.054, 5.872], [2.874, 5.527, 11.588], [2.78, 1.459, 6.234], [3.773, 9.718, 9.861], [8.992, 4.563, 5.628], [8.953, 7.573, 10.702], [10.44, 6.802, 5.637], [7.879, 5.446, 14.176], [10.389, 5.257, 6.11], [1.025, 8.965, 12.003], [3.793, 6.082, 8.247], [10.185, 8.262, 11.472], [9.278, 3.826, 9.983], [8.912, 6.199, 13.185], [3.939, 5.173, 5.134], [8.042, 10.459, 7.625], [7.034, 8.044, 7.501], [0.086, 0.824, 7.561], [4.993, 6.322, 7.203], [9.786, 8.22, 5.996], [7.77, 4.099, 6.618], [8.22, 8.712, 9.792], [9.235, 4.966, 8.837], [4.869, 0.258, 9.396], [6.305, 4.276, 5.959], [5.329, 0.082, 6.24], [9.218, 3.716, 11.618], [7.97, 1.132, 6.513], [10.423, 5.112, 7.745], [2.151, 8.241, 11.082], [7.303, 10.285, 18.467], [0.944, 3.406, 16.5], [6.113, 7.565, 23.703], [10.147, 7.59, 20.078], [1.807, 5.909, 15.587], [4.877, 4.2, 20.118], [3.589, 3.837, 16.229], [5.42, 9.255, 15.129], [8.876, 2.313, 21.941], [2.156, 9.31, 23.329], [4.742, 0.562, 22.23], [5.07, 9.192, 17.807], [9.989, 4.064, 22.23], [6.017, 5.836, 19.576], [6.154, 5.808, 21.747], [0.563, 7.371, 17.859], [2.512, 2.255, 19.191], [4.83, 7.482, 20.024], [8.555, 7.56, 23.755], [3.303, 0.561, 23.754], [3.626, 5.812, 21.942], [9.535, 1.694, 19.162], [0.862, 7.563, 23.701], [3.709, 6.665, 14.2], [6.113, 4.061, 23.705], [0.905, 9.31, 21.744], [3.303, 4.061, 23.757], [2.155, 5.811, 23.329], [8.554, 0.561, 23.754], [7.408, 9.31, 23.331], [2.432, 3.794, 13.856], [2.156, 2.309, 23.33], [7.313, 7.779, 19.539], [0.904, 5.812, 21.743], [5.546, 5.76, 12.086], [6.748, 9.246, 16.681], [7.826, 5.52, 18.601], [3.626, 2.312, 21.941], [8.878, 9.31, 21.94], [8.875, 5.812, 21.939], [7.478, 5.427, 16.454], [1.732, 1.003, 16.888], [9.913, 7.079, 14.079], [6.308, 2.572, 18.52], [8.554, 4.063, 23.757], [6.154, 2.303, 21.747], [4.442, 2.288, 19.474], [0.903, 2.302, 21.745], [8.0, 1.623, 17.959], [2.809, 8.732, 16.0], [7.406, 2.309, 23.331], [5.93, 9.254, 19.668], [0.756, 2.341, 18.321], [8.943, 7.255, 18.499], [2.28, 2.314, 15.35], [6.261, 4.397, 13.372], [4.74, 4.062, 22.234], [0.813, 5.283, 17.278], [3.303, 7.561, 23.755], [6.154, 9.309, 21.747], [8.953, 8.75, 16.957], [9.992, 0.562, 22.228], [7.406, 5.811, 23.332], [3.626, 9.311, 21.94], [0.863, 4.063, 23.699], [4.741, 7.563, 22.23], [6.113, 0.562, 23.703], [0.862, 0.562, 23.701], [9.458, 6.002, 16.677], [5.628, 0.713, 14.418], [0.756, 1.574, 14.277], [9.992, 7.562, 22.228], [3.63, 8.69, 14.162], [4.838, 0.452, 20.111], [1.791, 7.581, 19.514], [4.872, 1.114, 12.282], [3.852, 5.793, 16.296], [10.481, 8.362, 15.615], [5.47, 5.142, 17.642], [6.967, 0.746, 15.951], [6.879, 7.296, 16.633], [9.563, 1.352, 16.625], [4.389, 1.565, 17.385], [5.537, 3.14, 16.622], [2.49, 2.096, 11.803], [5.73, 2.708, 14.454], [2.302, 9.384, 18.807], [0.396, 4.247, 18.882], [2.722, 6.06, 18.012], [6.947, 10.517, 12.996], [7.615, 3.383, 16.531], [5.696, 5.077, 15.244], [3.615, 0.704, 14.847], [3.253, 10.237, 17.26], [1.934, 5.643, 13.462], [9.332, 1.297, 14.67]]}, "run_times": ["melt and quench of 2 cells with the learned potential PET-MAD, 64 runs (168 atoms): 2,238 to 5,325 s each on 4 vCPUs (AMD EPYC, Intel Xeon).", "r²SCAN relaxation, 127 runs (168 atoms): 553 to 5,381 s each on 16 vCPUs (AMD EPYC, Intel Xeon).", "HSE06 single point, 4 runs (168 atoms): 785 to 1,457 s each on 16 vCPUs (AMD EPYC, Intel Xeon)."]}